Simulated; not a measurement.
{"formula": "C13H15NO2", "space_group": "P-1", "property": "band gap", "method": {"name": "HSE06, without phonons or spin–orbit coupling, but for the values that name the coupling", "program": "dft", "known_error": "In our tests on crystals of molecules or rare-gas atoms, HSE06's gap was 2 to 4.6 eV narrower than our G₀W₀'s and 3.8 narrower than one measured band gap, though 0.3 above one edge of absorption."}, "notes": ["Coordinates of k are in the reciprocal axes of the conventional cell."], "structure": {"cell": {"a": 6.451, "b": 8.774, "c": 9.838, "alpha": 72.44, "beta": 86.11, "gamma": 82.56}, "sites": [["C", "2i", -0.0033, 0.1431, 0.1639], ["C", "2i", 0.083, 0.7219, 0.1511], ["C", "2i", 0.053, 0.038, 0.2955], ["C", "2i", 0.0887, 0.4484, 0.328], ["C", "2i", 0.082, 0.3024, 0.9141], ["C", "2i", 0.1445, 0.5389, 0.6957], ["C", "2i", 0.1662, 0.6132, 0.2891], ["C", "2i", 0.1465, 0.1904, 0.0542], ["C", "2i", 0.1974, 0.44, 0.8448], ["C", "2i", 0.262, 0.9759, 0.3206], ["C", "2i", 0.3543, 0.1261, 0.0813], ["C", "2i", 0.4136, 0.0191, 0.2124], ["C", "2i", 0.4883, 0.1987, 0.5199], ["H", "2i", 0.0628, 0.995, 0.6189], ["H", "2i", 0.122, 0.6713, 0.3731], ["H", "2i", 0.1207, 0.3809, 0.4391], ["H", "2i", 0.1654, 0.8066, 0.8535], ["H", "2i", 0.1588, 0.8297, 0.1014], ["H", "2i", 0.1727, 0.3787, 0.2619], ["H", "2i", 0.1941, 0.6579, 0.674], ["H", "2i", 0.2344, 0.4823, 0.6211], ["H", "2i", 0.3376, 0.6012, 0.2824], ["H", "2i", 0.3798, 0.1086, 0.5341], ["H", "2i", 0.4235, 0.0287, 0.7718], ["H", "2i", 0.4397, 0.272, 0.5915], ["H", "2i", 0.4735, 0.159, -0.0019], ["H", "2i", 0.4563, 0.3992, 0.0849], ["H", "2i", 0.4886, 0.2741, 0.4096], ["O", "2i", 0.3028, 0.875, 0.4536], ["O", "2i", 0.4449, 0.5998, 0.842], ["N", "2i", 0.3406, 0.4689, 0.9159]], "relaxed_in": "r²SCAN+rVV10", "starting_structure": "a measured one from the Crystallography Open Database"}, "values": {"band_gap_eV": 4.04, "gap_type": "indirect, but nearly direct", "valence_top_at": "zone-boundary point k = (0, 0.5, 0.5)", "conduction_bottom_at": "zone-boundary point k = (0.5, 0.5, 0.5)", "least_direct_gap_eV": 4.06, "least_direct_gap_at": "zone-boundary point k = (0.5, 0.5, 0.5)", "band_gap_with_spin_orbit_eV": 4.04}, "ground_state": {"method": "r²SCAN+rVV10", "program": "dft", "energy_above_hull_meV_per_atom": 225, "band_gap_eV": 3.2, "magnetic_order": "none"}, "notes_on_the_results": {"notes": ["Spin–orbit coupling doesn't change the gap in r²SCAN on this structure, and so is taken not to change HSE06's.", "The remaining notes are on the crystal's structure and ground state.", "Its volume ends 8% smaller than in the measured structure from which it began. The calculation leaves out thermal and zero-point expansion."]}, "run_times": {"this_property": ["HSE06 single point with band energies (62 atoms, 12 k-points, bands at 7 k-points): 32 s on 16 vCPUs (Intel Xeon).", "r²SCAN single point, 2 runs (62 atoms): 8 s (24 k-points) and 13 s (80 k-points) on 16 vCPUs.", "r²SCAN single point with band energies, 3 runs (62 atoms, 24 k-points): from 15 s (bands at 85 k-points) to 19 s (bands at 45 k-points) on 16 vCPUs, summing to 50 s.", "r²SCAN+SOC single point with band energies (62 atoms, 24 k-points, with a search for the band edges over many further k-points): 31 s on 16 vCPUs (Intel Xeon).", "Together these used 36 vCPU-minutes.", "Of these, the runs added for a study of the band edges with spin–orbit coupling (methods run: r²SCAN, r²SCAN+SOC) used 27 vCPU-minutes.", "A calculation may also rest on runs that weren't added for it."]}}